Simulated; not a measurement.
{"formula": "SnO2", "space_group": "Pa-3", "property": "surface energy and band edges", "of": {"face": "(1 0 0)", "termination": "O, with Sn at 0.82 Å beneath it as cut"}, "method": {"name": "r²SCAN on a slab, with HSE06 for the band edges that are marked so", "program": "dft", "known_error": "In our tests on ten faces, ionisation energies were on average 0.4 eV off in HSE06 and 0.8 in r²SCAN, and up to 1.1 and 1.7 too low (MgO), and seven faces' affinities 0.3 and 0.4 eV off on average, and up to 0.9 and 1.2; the surface energy is untested."}, "notes": ["The band edges are the crystal's own, and leave out the face's states in the gap.", "The cut breaks 15.4 Sn–O (2.08 Å) bonds per nm², for the two new faces together.", "The slab is bare and stoichiometric. A learned potential (PET-OMat) chose its cut and starting positions, from which r²SCAN relaxed it, with its middle held. A reconstruction may have been missed.", "The values leave out spin–orbit coupling.", "The remaining notes are on the crystal's structure and ground state.", "The gap of an oxide of Zn, Cd, In or tetravalent Sn in r²SCAN is often half the real one."], "structure": {"cell": {"a": 5.101}, "sites": [["Sn", "4a", 0, 0, 0], ["O", "8c", 0.3397, 0.3397, 0.3397]], "relaxed_in": "r²SCAN", "starting_structure": "a calculated one from the Materials Project", "slab": {"atoms": 36, "thickness_A": 15.3, "surface_cell": {"a": 5.1, "b": 5.1, "gamma": 90.0}}}, "values": {"surface_energy_J_per_m2": 1.82, "ionisation_energy_eV": 8.29, "electron_affinity_eV": 6.69, "ionisation_energy_hse06_eV": 9.11, "electron_affinity_hse06_eV": 6.54, "gap_at_face_eV": 0.86, "filled_surface_states_above_valence_top_eV": 0.73, "tensile_surface_stress_averaged_over_directions_N_per_m": 1.2, "outer_atoms_move_out_from_slab_middle_A": {"O": 0.04}}, "measured": ["Measured on SnO2 (P42/mnm): electron affinity 4.8 eV.", "Measured on SnO2 (phase not stated): electron affinity 4.3 eV (conduction band minimum relative to vacuum).", "Measured on SnO2 (rutile, P42/mnm): ionisation energy 8.5 eV.", "Measured on SnO2 (P42/mnm): ionisation energy 7.9 eV (valence band maximum relative to vacuum)."], "ground_state": {"method": "r²SCAN", "program": "dft", "energy_above_hull_meV_per_atom": 99, "magnetic_order": "none"}, "notes_on_the_results": {"notes": ["The remaining notes are on the crystal's structure and ground state.", "The crystal lies 99 meV per atom above another structure of this formula, one from the Materials Project in space group P4_2/mnm."]}, "run_times": {"this_property": ["The learned potential PET-OMat, first guess at the structure, which DFT may not use (12 atoms): 9 s on 4 vCPUs (Intel Xeon).", "The learned potential PET-OMat, screening and relaxations of candidate slabs, 3 runs (at most 128 atoms): from 55 s (1 face) to 3.9 min (9 faces) on 16 vCPUs, summing to 6.2 min.", "r²SCAN relaxation in a fixed cell (48 atoms, 9 k-points, cell with vacuum, 6 steps): 62 s on 4 vCPUs (Intel Xeon Platinum 8488C).", "r²SCAN relaxation in a fixed cell, 5 runs (cell with vacuum): from 12 s (24 atoms, 16 k-points, 5 steps) to 33 s (60 atoms, 12 k-points, 5 steps) on 16 vCPUs (AMD EPYC), summing to 1.8 min.", "r²SCAN single point, 11 runs: from 4 s (12 atoms, 81 k-points) to 38 s (36 atoms, 12 k-points, cell with vacuum) on 4 vCPUs (AMD EPYC), summing to 3.6 min.", "r²SCAN single point, 2 runs (cell with vacuum): 12 s (72 atoms, 9 k-points) and 40 s (60 atoms, 24 k-points) on 16 vCPUs (AMD EPYC).", "r²SCAN single point with band energies, 3 runs (cell with vacuum): from 15 s (72 atoms, 9 k-points, bands at 8 k-points) to 60 s (60 atoms, 24 k-points, bands at 22 k-points) on 16 vCPUs (AMD EPYC), summing to 1.8 min.", "r²SCAN single point with band energies, 2 runs (12 atoms, bands at 1 k-point): 5 s (5×5×5 k-mesh) and 5 s (54 k-points) on 4 vCPUs (AMD EPYC).", "HSE06 single point with band energies (12 atoms, 5×5×5 k-mesh, bands at 1 k-point): 12 s on 16 vCPUs (AMD EPYC).", "HSE06 single point, 3 runs (cell with vacuum): from 24 s (24 atoms, 9 k-points) to 72 s (36 atoms, 12 k-points) on 16 vCPUs (AMD EPYC), summing to 2.2 min.", "Together these used 3.8 vCPU-hours.", "These runs were for 3 cuts of its faces together."]}}